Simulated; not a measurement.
{"formula": "CsCdAsSe3", "space_group": "P2_1/c", "property": "point defect", "of": {"defect": "Sn on As's site"}, "method": {"name": "r²SCAN+rVV10 supercell at one k-point, searched from several starting structures in PBEsol, corrected for its size, and set against HSE06's band edges", "program": "VASP 6.6.1, with our DFT code for the band edges and the permittivity, and pydefect 0.10.1 for the correction", "known_error": "Twenty donors' levels were 0.15 eV from measured ones on average, but the seven deeper than 0.1 eV were 0.4 off and the worst 1.4, and localised holes were up to 0.8 eV too deep; formation energies were 0.5 eV off for Schottky and Frenkel pairs, nearly all in halides, and a like calculation of neutral oxygen vacancies was 0.8 eV off."}, "notes": ["Charges from +1 to −1 were calculated, in a supercell of 48 atoms whose images lie 12.5 Å apart. There, at one mean-value k-point, away from Γ, VASP relaxed nine defect structures with PBEsol, and then, with r²SCAN+rVV10, the best at each charge that the defect held. A relaxation stops, often at its first step in the second functional, once it is predicted to gain under 4 meV more in the first or 8 meV in the second, and that gain is counted. One that runs out of steps may have up to 50 meV left. The size correction (after Kumagai and Oba) uses a static permittivity of 6.5 to 10.5 by axis.", "The remaining notes are on the crystal's structure and ground state.", "The gap in r²SCAN+rVV10 is typically 20 to 30% too narrow, by our tests."], "caution": "Some of these results are doubtful; see the notes after them.", "values": {"host_band_gap_eV": 2.83, "stable_charges": [1, 0, -1], "transition_levels": [{"charges": "+1/0", "above_valence_band_eV": null, "below_conduction_band_eV": null}, {"charges": "0/-1", "above_valence_band_eV": 1.25, "below_conduction_band_eV": 1.58, "kind": "hole localised at the defect"}], "formation_energy_with_fermi_level_at_valence_band_top_eV": {"+1": 0.3, "0": 0.81, "-1": 2.06}, "formation_energy_with_fermi_level_in_mid_gap_eV": 0.64, "growth_for_these_energies": {"favours_the_defect": "most", "chemical_potentials_from_elements_at_0_K_eV": {"Sn": -0.81, "As": 0.0}, "in_equilibrium_with": ["elemental As", "solid CdSe from the Materials Project", "solid Cs₂SnSe₃ from the Materials Project", "solid Cs₂CdSn₃Se₈ from the Materials Project"]}, "unpaired_electrons": {"+1": 0, "0": 1, "-1": 0}}, "structure": {"cell": {"a": 10.377, "b": 6.886, "c": 14.674, "beta": 132.18}, "sites": [["Cs", "4e", 0.1169, 0.207, 0.1818], ["Cd", "4e", 0.4818, 0.1714, 0.1425], ["As", "4e", 0.4027, 0.6441, 0.0321], ["Se", "4e", 0.2085, 0.1148, 0.4719], ["Se", "4e", 0.2535, 0.6848, 0.3446], ["Se", "4e", 0.3387, 0.6533, 0.6341]], "relaxed_in": "r²SCAN+rVV10", "starting_structure": "a measured one from the Crystallography Open Database"}, "ground_state": {"method": "r²SCAN+rVV10", "program": "our DFT code", "energy_above_hull_meV_per_atom": 0, "magnetic_order": "none"}, "notes_on_the_results": {"notes": ["Aligned by the mean electrostatic potential, HSE06's valence-band top lies 0.26 eV below r²SCAN+rVV10's, and its conduction-band bottom 0.25 eV above r²SCAN+rVV10's, whose gap is 2.32 eV with the supercell's settings. Unless it is said below, a deep level stays put while those edges move, so its depth changes by that edge's shift.", "The level (+1/0) isn't settled, since if the localised hole comes out too deep, it comes out too near the valence band. The crossing (+1/−1) doesn't depend on that, and lies 0.88 eV above the valence-band top. At the level (0/−1) the hole is localised on and around one Sn (one with 3 Se neighbours). Its energy is taken from the orbital that it empties, in the distorted cell with that orbital filled, since r²SCAN would spread it out, and moves with the valence-band top from r²SCAN to HSE06. In our tests holes that spread this far over their neighbours came out 0.2 to 0.3 eV too deep in a cell of the usual size.", "At a charge of −1, it has 3 Se at 2.62 to 2.70 Å, where As had 3 Se at 2.37 to 2.44 Å. At a charge of +1, it has 3 Se at 2.47 to 2.53 Å and 1 As at 2.92 Å, where As had 3 Se at 2.37 to 2.44 Å, and lies 0.6 Å off the site, and 2 Se atoms have moved 0.6 to 0.7 Å off their sites. At a charge of 0 the defect has the localised hole. 37% of its orbital is on one Sn, with 43% in all on three Se nearby. The Sn's 3 bonds to Se, of 2.62 to 2.70 Å, shorten by 0.10 Å. The Sn moves 0.32 Å relative to those neighbours.", "The following capture's numbers are only for information, and aren't settled, since the carrier is loosely trapped, and in GaN such a one's emission came out 0.8 eV too low. At a charge of 0 the defect can capture an electron from the conduction-band bottom, which frees 1.58 eV. The atoms then move, by 5.1 amu^½ Å in mass-weighted distance, and give 0.52 eV to phonons, so the emission peaks at 1.06 eV. Of that relaxation, 0.13 eV is the correction for the cell's size, mostly for the ions' polarisation beyond it. The motion and its forces are only those within the cell. By the forces that set off that motion, the phonons' mean energy is 22 meV, and so the Huang–Rhys factor is 24. That makes the band 0.25 eV wide at half its height in the cold, and 0.40 eV at 300 K. The two states' parabolas cross 0.54 eV up, which is the classical barrier to capture without light. Any error in HSE06's gap passes into these energies.", "At a charge of +1 at least one starting structure didn't settle, or rearranged the whole cell, and is left out.", "These numbers aren't settled, and are only for information. Counted from the valence-band top, the runs put the level (+1/0) at 0.52 eV.", "With the Fermi level less than 0.77 eV below the conduction-band bottom its energy is below zero, so it would form until it had pushed the Fermi level back.", "Only the nearest neighbours are listed, so longer bonds may be left out. HSE06 often makes so wide a gap too narrow, by a few tenths of an eV or, in the widest, by over 2 eV, so levels may lie further from one edge or both than is given, and one just inside the true gap may be missed. The edges' error also passes into the formation energies of charged states, and of those with a shallow or localised carrier."]}, "run_times": {"this_property": ["Our DFT code, r²SCAN single point (24 atoms, 18 k-points): 27 s on 4 vCPUs (AMD EPYC).", "Our DFT code, r²SCAN single point (24 atoms, 54 k-points): 19 s on 16 vCPUs (AMD EPYC).", "Our DFT code, r²SCAN single point with band energies, 4 runs (24 atoms): from 15 s (45 k-points, bands at 4 k-points) to 35 s (18 k-points, bands at 58 k-points) on 16 vCPUs, summing to 1.7 min.", "Our DFT code, HSE06 single point with band energies (24 atoms, 18 k-points, bands at 3 k-points): 6.3 min on 32 vCPUs (Intel Xeon).", "Our DFT code, r²SCAN DFPT Γ-point phonons, permittivity and Born charges with their ground state (24 atoms, 24 k-points, further k-points of its own for the field's response): 8.0 min on 16 vCPUs (Intel Xeon).", "pydefect, finite-size charge corrections, 15 runs: 2 to 3 s each on 4 vCPUs (AMD EPYC), summing to 34 s.", "Its runs, timed or not, include those on the perfect crystal, and any on an element, but not those behind its hull of competing phases."]}}